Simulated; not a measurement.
{"material": "Hf(0001) on LiCl(001) (rock salt structure)", "family": "metal films on oxides and halides", "design": {"metal": "Hf(0001)", "substrate": "LiCl(001)"}, "interface": "Hf(0001) on LiCl(001) (rock salt structure)", "metal_structure": "hcp", "model": "A clean film on a clean face, at 0 K. It is strained to a common cell with at least six of its atoms to a layer, and never to a smaller one or a multiple of that, even where the two lattices match, so it usually meets the face at many different sites. The work of adhesion is the work to part them, or twice the metal's surface energy if that is less. The contact angle follows from it by the Young–Dupré equation.", "method": "r²SCAN+rVV10 with PAW at 450 eV, in the DFT code. The learned potential PET-MAD searched for the face's reconstruction and the film's placing, and DFT relaxed the lowest that it found, with the ceramic's lower half held and the film's outer layers rigid. There is no dipole correction. Each material's crystal and surface energy, and an insulator's band edges, were calculated once beforehand, and aren't among this design's timed runs.", "check_against_measurements": {"summary": "The work of adhesion was compared with published wetting, mostly read at second hand (Harding 1970, Ogino 1973, Li 1992, Gladkikh 2015, and others). Nearly all is of liquid drops, whose works were divided by 0.78, the median ratio of the liquids' measured tensions to the calculated surface energies. On 46 pairs, changes were 0.73 J/m² off, against 0.84 for predicting none, but changes of substrate alone were no better than predicting none, and Fe, Co and Ni on silica came out about 1 J/m² too low. So the least change is supported only for a change of metal. A single contact angle, fitted to all pairs, does better, at 0.60. Pairs that reacted in the laboratory were left out, though some are allowed here, such as Ti on MgO. The angle was not scored, and the height and the barrier are unchecked. Three pairs that were found later, on Y₂O₃ and BaTiO₃, were missed by 0.4 to 0.6 J/m², and leave those figures nearly as they are. Only 16 of the listed crystals were compared, so the rest are unchecked, as are films of Sb, Bi and compounds.", "properties": {"work of adhesion": {"bar": "missed, with an error in a change of 0.73 J/m² where at most 0.45 was allowed, and 73% of signs right where 80% were needed", "least_change_taken_as_resolved": "0.8 J/m²"}}, "failed": {"a work of adhesion's change between two substrates": "an error in a change of 0.68 J/m², against a bar of 0.45 and 0.60 for predicting no change"}}, "work_of_adhesion_J_per_m2": 0.44, "work_to_part_J_per_m2": 0.44, "work_to_part_before_sides_relax_J_per_m2": 0.86, "work_to_part_by_PET_MAD_J_per_m2": 0.38, "contact_angle_degrees": 143, "metal_surface_energy_J_per_m2": 2.17, "ceramic_surface_energy_mean_of_both_faces_J_per_m2": 0.29, "first_layer_above_highest_ceramic_atom_angstrom": 1.97, "first_layer_to_nearest_ceramic_atom": {"Hf–Cl": {"least_angstrom": 2.73, "mean_angstrom": 3.23}, "Hf–Li": {"least_angstrom": 3.15, "mean_angstrom": 3.39}}, "in_the_top_angstrom_of_a_cell_of_the_bare_face": "1 Cl and 1 Li", "area_angstrom2": 129.0, "film_principal_strains": [0.0085, -0.0296], "angle_as_laid_between_film_shortest_in_plane_bond_and_face_shortest_repeat_degrees": 4.4, "k_mesh": [2, 2, 1], "electron_barrier_with_HSE06_edges_eV": 3.11, "ceramic_HSE06_gap_on_its_mesh_eV": 7.91, "barrier_range_over_the_middle_atoms_eV": 0.37, "barrier_definition": "The bulk's HSE06 conduction edge, lined up on the electrostatic potential at the slab's middle atoms, less the slab's r²SCAN+rVV10 Fermi level. The range is the span of those atoms' line-ups. That span is between single sites of a thin, relaxed slab, and isn't the mean's error. In 173 test designs the innermost atoms alone moved the mean by at most about 0.25 eV.", "bulk_HSE06_and_r2SCAN_edges_seconds_on_16_CPUs": 10, "crystals": ["LiCl is indexed in Fm-3m, with a = 5.080 Å, as DFT relaxed it. It started from the Crystallography Open Database's entry 1010326, which PET-MAD relaxed first."], "structure_relaxed_by_PET_MAD": {"cell_angstrom": [[3.592, 10.776, 0.0], [-10.776, 3.592, 0.0], [0.0, 0.0, 29.495]], "elements": ["Cl", "Cl", "Cl", "Cl", "Cl", "Cl", "Cl", "Cl", "Cl", "Cl", "Li", "Li", "Li", "Li", "Li", "Li", "Li", "Li", "Li", "Li", "Cl", "Cl", "Cl", "Cl", "Cl", "Cl", "Cl", "Cl", "Cl", "Cl", "Li", "Li", "Li", "Li", "Li", "Li", "Li", "Li", "Li", "Li", "Cl", "Cl", "Cl", "Cl", "Cl", "Cl", "Cl", "Cl", "Cl", "Cl", "Li", "Li", "Li", "Li", "Li", "Li", "Li", "Li", "Li", "Li", "Cl", "Cl", "Cl", "Cl", "Cl", "Cl", "Cl", "Cl", "Cl", "Cl", "Li", "Li", "Li", "Li", "Li", "Li", "Li", "Li", "Li", "Li", "Hf", "Hf", "Hf", "Hf", "Hf", "Hf", "Hf", "Hf", "Hf", "Hf", "Hf", "Hf", "Hf", "Hf", "Hf", "Hf", "Hf", "Hf", "Hf", "Hf", "Hf", "Hf", "Hf", "Hf", "Hf", "Hf", "Hf", "Hf", "Hf", "Hf", "Hf", "Hf", "Hf", "Hf", "Hf", "Hf", "Hf", "Hf", "Hf", "Hf", "Hf", "Hf", "Hf", "Hf", "Hf", "Hf", "Hf", "Hf", "Hf", "Hf", "Hf", "Hf", "Hf", "Hf", "Hf", "Hf", "Hf", "Hf", "Hf", "Hf"], "positions_angstrom": [[-5.389, 5.385, 5.5], [-5.389, 8.977, 5.5], [-5.389, 12.569, 5.5], [-1.797, 5.385, 5.5], [-1.797, 8.977, 5.5], [-1.797, 12.569, 5.5], [-8.981, 5.385, 5.5], [-8.981, 8.977, 5.5], [1.795, 8.977, 5.5], [-1.797, 1.793, 5.5], [-7.186, 3.589, 5.667], [-7.186, 7.181, 5.667], [-7.186, 10.773, 5.667], [-3.594, 3.589, 5.667], [-3.594, 7.181, 5.667], [-3.594, 10.773, 5.667], [3.59, 10.773, 5.667], [-0.002, 3.589, 5.667], [-0.002, 7.181, 5.667], [-0.002, 10.773, 5.667], [-7.184, 3.592, 8.105], [-7.184, 7.184, 8.105], [-7.184, 10.776, 8.105], [-3.592, 3.592, 8.105], [-3.592, 7.184, 8.105], [-3.592, 10.776, 8.105], [0.0, 0.0, 8.105], [0.0, 3.592, 8.105], [0.0, 7.184, 8.105], [-0.0, 10.776, 8.105], [-5.388, 5.388, 8.105], [-5.388, 8.98, 8.105], [-5.388, 12.572, 8.105], [-1.796, 5.388, 8.105], [-1.796, 8.98, 8.105], [-5.388, 1.796, 8.105], [-8.98, 5.388, 8.105], [1.796, 5.388, 8.105], [1.796, 8.98, 8.105], [-1.796, 1.796, 8.105], [-5.447, 5.354, 10.808], [-5.389, 8.949, 10.699], [-5.361, 12.636, 10.808], [-1.848, 5.367, 10.717], [-1.787, 8.979, 10.717], [-5.346, 1.832, 10.841], [-8.997, 5.334, 10.862], [1.783, 5.346, 10.686], [1.831, 9.032, 10.74], [-1.755, 1.783, 10.839], [-7.184, 3.575, 10.522], [-7.189, 7.195, 10.539], [-7.185, 10.773, 10.6], [-3.597, 3.6, 10.56], [-3.61, 7.194, 10.544], [-3.564, 10.756, 10.616], [0.003, -0.009, 10.456], [-0.01, 3.603, 10.554], [-0.018, 7.189, 10.586], [0.013, 10.766, 10.59], [-7.279, 3.503, 13.823], [-7.214, 7.235, 13.314], [-7.19, 10.78, 13.098], [-3.51, 3.7, 13.392], [-3.738, 7.164, 13.367], [-3.52, 10.69, 13.152], [3.616, 10.968, 14.44], [0.038, 3.642, 13.33], [-0.052, 7.144, 13.088], [0.166, 10.705, 13.444], [-5.439, 5.41, 13.318], [-5.359, 9.013, 13.22], [-5.313, 12.244, 13.317], [-1.789, 5.476, 13.217], [-1.718, 8.954, 13.298], [-1.847, 12.444, 13.38], [-8.924, 5.617, 13.326], [1.793, 5.438, 13.188], [1.706, 8.727, 13.278], [-1.927, 1.948, 13.344], [-8.613, 15.72, 16.519], [-10.12, 18.382, 16.073], [-13.144, 18.784, 16.439], [-16.244, 19.09, 16.433], [-8.419, 21.04, 16.469], [-11.439, 21.326, 16.079], [-14.559, 21.576, 16.021], [-6.977, 18.214, 16.029], [-6.771, 23.679, 16.392], [-9.846, 23.971, 16.524], [-12.938, 24.226, 16.525], [-5.29, 20.861, 16.486], [-8.086, 26.588, 16.588], [-11.194, 26.792, 16.412], [-14.366, 27.011, 16.385], [-6.943, 16.427, 18.9], [-8.368, 19.213, 18.835], [-11.446, 19.537, 18.832], [-14.608, 19.789, 18.887], [-6.758, 21.907, 18.888], [-9.874, 22.144, 18.895], [-12.939, 22.339, 18.828], [-16.041, 22.586, 18.811], [-5.072, 24.56, 18.789], [-8.159, 24.768, 18.912], [-11.287, 25.057, 18.916], [-14.413, 25.279, 18.908], [-10.09, 16.689, 18.94], [-13.228, 16.93, 18.879], [-12.732, 27.939, 18.767], [-8.616, 15.578, 21.481], [-10.053, 18.451, 21.481], [-13.166, 18.691, 21.481], [-16.279, 18.93, 21.481], [-8.377, 21.085, 21.481], [-11.49, 21.325, 21.481], [-14.603, 21.564, 21.481], [-6.94, 18.212, 21.481], [-6.701, 23.72, 21.481], [-9.814, 23.959, 21.481], [-12.927, 24.198, 21.481], [-5.264, 20.846, 21.481], [-8.137, 26.593, 21.481], [-11.25, 26.833, 21.481], [-14.364, 27.072, 21.481], [-7.02, 16.376, 23.995], [-8.457, 19.25, 23.995], [-11.57, 19.489, 23.995], [-14.683, 19.728, 23.995], [-6.78, 21.884, 23.995], [-9.894, 22.123, 23.995], [-13.007, 22.363, 23.995], [-16.12, 22.602, 23.995], [-5.104, 24.518, 23.995], [-8.217, 24.757, 23.995], [-11.33, 24.997, 23.995], [-14.443, 25.236, 23.995], [-10.133, 16.615, 23.995], [-13.246, 16.855, 23.995], [-12.767, 27.87, 23.995]]}, "structure_relaxed_by_DFT": {"cell_angstrom": [[3.592, 10.776, 0.0], [-10.776, 3.592, 0.0], [0.0, 0.0, 29.495]], "elements": ["Cl", "Cl", "Cl", "Cl", "Cl", "Cl", "Cl", "Cl", "Cl", "Cl", "Li", "Li", "Li", "Li", "Li", "Li", "Li", "Li", "Li", "Li", "Cl", "Cl", "Cl", "Cl", "Cl", "Cl", "Cl", "Cl", "Cl", "Cl", "Li", "Li", "Li", "Li", "Li", "Li", "Li", "Li", "Li", "Li", "Cl", "Cl", "Cl", "Cl", "Cl", "Cl", "Cl", "Cl", "Cl", "Cl", "Li", "Li", "Li", "Li", "Li", "Li", "Li", "Li", "Li", "Li", "Cl", "Cl", "Cl", "Cl", "Cl", "Cl", "Cl", "Cl", "Cl", "Cl", "Li", "Li", "Li", "Li", "Li", "Li", "Li", "Li", "Li", "Li", "Hf", "Hf", "Hf", "Hf", "Hf", "Hf", "Hf", "Hf", "Hf", "Hf", "Hf", "Hf", "Hf", "Hf", "Hf", "Hf", "Hf", "Hf", "Hf", "Hf", "Hf", "Hf", "Hf", "Hf", "Hf", "Hf", "Hf", "Hf", "Hf", "Hf", "Hf", "Hf", "Hf", "Hf", "Hf", "Hf", "Hf", "Hf", "Hf", "Hf", "Hf", "Hf", "Hf", "Hf", "Hf", "Hf", "Hf", "Hf", "Hf", "Hf", "Hf", "Hf", "Hf", "Hf", "Hf", "Hf", "Hf", "Hf", "Hf", "Hf"], "positions_angstrom": [[-5.389, 5.385, 5.5], [-5.389, 8.977, 5.5], [-5.389, 12.569, 5.5], [-1.797, 5.385, 5.5], [-1.797, 8.977, 5.5], [-1.797, 12.569, 5.5], [-8.981, 5.385, 5.5], [-8.981, 8.977, 5.5], [1.795, 8.977, 5.5], [-1.797, 1.793, 5.5], [-7.186, 3.589, 5.667], [-7.186, 7.181, 5.667], [-7.186, 10.773, 5.667], [-3.594, 3.589, 5.667], [-3.594, 7.181, 5.667], [-3.594, 10.773, 5.667], [3.59, 10.773, 5.667], [-0.002, 3.589, 5.667], [-0.002, 7.181, 5.667], [-0.002, 10.773, 5.667], [-7.184, 3.592, 8.105], [-7.184, 7.184, 8.105], [-7.184, 10.776, 8.105], [-3.592, 3.592, 8.105], [-3.592, 7.184, 8.105], [-3.592, 10.776, 8.105], [0.0, 0.0, 8.105], [0.0, 3.592, 8.105], [0.0, 7.184, 8.105], [0.0, 10.776, 8.105], [-5.388, 5.388, 8.105], [-5.388, 8.98, 8.105], [-5.388, 12.572, 8.105], [-1.796, 5.388, 8.105], [-1.796, 8.98, 8.105], [-5.388, 1.796, 8.105], [-8.98, 5.388, 8.105], [1.796, 5.388, 8.105], [1.796, 8.98, 8.105], [-1.796, 1.796, 8.105], [-5.485, 5.371, 10.701], [-5.394, 8.967, 10.622], [-5.372, 12.663, 10.808], [-1.847, 5.352, 10.621], [-1.782, 8.966, 10.599], [-5.41, 1.809, 10.668], [-8.996, 5.315, 10.85], [1.78, 5.32, 10.622], [1.854, 8.979, 10.637], [-1.741, 1.767, 10.716], [-7.184, 3.578, 10.499], [-7.177, 7.202, 10.611], [-7.195, 10.748, 10.617], [-3.616, 3.594, 10.631], [-3.59, 7.191, 10.62], [-3.567, 10.732, 10.626], [-0.018, -0.022, 10.502], [-0.043, 3.609, 10.638], [-0.036, 7.154, 10.598], [0.048, 10.713, 10.659], [-7.448, 3.602, 14.343], [-7.175, 7.21, 13.257], [-7.228, 10.722, 13.027], [-3.743, 3.59, 13.09], [-3.615, 7.211, 13.156], [-3.499, 10.721, 13.062], [3.557, 11.01, 14.394], [-0.042, 3.653, 13.25], [-0.081, 7.096, 13.02], [0.158, 10.665, 13.114], [-5.248, 5.518, 13.386], [-5.308, 8.96, 13.292], [-5.39, 12.104, 13.433], [-1.889, 5.41, 13.31], [-1.692, 8.903, 13.289], [-1.648, 12.294, 13.206], [-9.029, 5.712, 13.338], [1.759, 5.428, 13.248], [1.669, 8.655, 13.345], [-2.033, 1.987, 13.404], [-8.609, 15.763, 16.508], [-9.987, 18.536, 16.411], [-13.055, 18.86, 16.43], [-16.234, 19.119, 16.342], [-8.344, 21.198, 16.392], [-11.416, 21.38, 16.253], [-14.526, 21.641, 16.003], [-6.846, 18.265, 16.085], [-6.759, 23.84, 16.398], [-9.812, 24.14, 16.445], [-12.925, 24.352, 16.493], [-5.266, 20.938, 16.461], [-8.036, 26.694, 16.536], [-11.198, 26.864, 16.365], [-14.395, 27.08, 16.357], [-6.908, 16.565, 18.789], [-8.257, 19.358, 18.727], [-11.411, 19.659, 18.799], [-14.581, 19.922, 18.752], [-6.704, 22.048, 18.81], [-9.83, 22.274, 18.76], [-12.918, 22.453, 18.729], [-15.972, 22.68, 18.718], [-5.034, 24.659, 18.749], [-8.139, 24.88, 18.84], [-11.25, 25.16, 18.845], [-14.375, 25.396, 18.85], [-10.052, 16.805, 18.884], [-13.194, 17.034, 18.776], [-12.699, 28.048, 18.67], [-8.619, 15.679, 21.412], [-10.056, 18.553, 21.412], [-13.169, 18.792, 21.412], [-16.282, 19.032, 21.412], [-8.38, 21.187, 21.412], [-11.493, 21.426, 21.412], [-14.606, 21.666, 21.412], [-6.943, 18.313, 21.412], [-6.704, 23.821, 21.412], [-9.817, 24.06, 21.412], [-12.93, 24.3, 21.412], [-5.267, 20.947, 21.412], [-8.14, 26.695, 21.412], [-11.254, 26.934, 21.412], [-14.367, 27.174, 21.412], [-7.023, 16.477, 23.926], [-8.46, 19.351, 23.926], [-11.573, 19.59, 23.926], [-14.686, 19.83, 23.926], [-6.784, 21.985, 23.926], [-9.897, 22.224, 23.926], [-13.01, 22.464, 23.926], [-16.123, 22.704, 23.926], [-5.107, 24.619, 23.926], [-8.22, 24.859, 23.926], [-11.334, 25.098, 23.926], [-14.446, 25.338, 23.926], [-10.136, 16.717, 23.926], [-13.249, 16.956, 23.926], [-12.77, 27.972, 23.926]]}, "notes_on_the_results": {"warnings": ["The ceramic's highest atom, from which the height is taken, is one Cl that stands 1.16 Å higher than the top of the bare face. It needn't have risen alone."]}, "run_times": ["search of a film's placings with PET-MAD (140 atoms): 152 s on 16 vCPUs (AMD EPYC).", "r²SCAN+rVV10 relaxation of a slab, 5 runs (60 to 140 atoms): 45 to 1,345 s each on 16 vCPUs (AMD EPYC, Intel Xeon).", "r²SCAN+rVV10 levels of a slab (140 atoms): 93 s on 16 vCPUs (AMD EPYC)."]}